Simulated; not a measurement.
{"title": "Dissociative adsorption, on bare Co(0001): Cu(acac)₂ dissociates at its bond to acac", "sort": "dissociative adsorption", "process": "Steps of this sort occur in chemical vapour and atomic layer deposition. These molecules and this surface are one of many combinations that were calculated for comparison, and need not be a working process.", "equation": "Cu(acac)₂ → Cu(acac)* + acac*", "notation": "A star marks what is bound to the surface. acac is acetylacetonato.", "surface": "bare Co(0001)", "molecules": ["Cu(acac)₂, bis(acetylacetonato)copper"], "series": [{"series": "on several surfaces: Cu(acac)₂ dissociates at its bond to acac", "what_changes": "the surface", "here": "bare Co(0001)"}], "method": {"slab": "The slab was cut from the bulk crystal, with 4 atomic layers. The lowest 2 are held at the bulk's places. The cell has r²SCAN+rVV10's own lattice constants. For this record DFT relaxed all but the 32 held atoms of the slab's 64 (Co₆₄), in a periodic cell of 9.85 by 9.85 Å at 120° (0.84 nm²) that is 25 Å high.", "dft": "Plane-wave PAW DFT in our DFT code, with a cutoff of 540 eV (around which the plane waves fade out), a 3×3 mesh of k-points shifted from Γ by 0.5 and 0.5 of a step, Gaussian smearing of 0.2 eV and a dipole correction. Each gas is one molecule in a box, at the same cutoff. Structures were converged on r²SCAN+rVV10's own forces, to 0.03 eV/Å unless a doubt says otherwise, by our optimiser, in which a learned potential only chooses the next point. Each energy is then a single point with a search for lower electronic states, magnetic ones included. That search keeps the metal's magnetic order.", "search": "Paths were searched with the potential PET-MAD (PET-MAD-S 1.6, learned from r²SCAN without spin), with D3(BJ) added. From 4 choices of reacting atoms it relaxed 288 poses with the bonds half made, tried to climb from 35 of them to saddles, and drove the bonds from 20 other starts, and found 18 paths, repeats included. The choices were of these sorts: over one Co atom; with the molecule's Cu brought to a Co atom bonded to nine Co, and its O to a Co atom bonded to nine Co. A second learned potential made 184 further searches for saddles and relaxed 200 poses of the adsorbed gas. 6 of the lowest paths were then tried in DFT. The record gives one that runs downhill from the gas if there is one, and otherwise the lowest, preferring those without side reactions. Each saddle has a negative curvature in DFT, and was followed down on both sides. A lower path, or another reaction altogether, may exist. Any barrier between the gas and the path's start wasn't searched for in DFT.", "zero_point_terms": "They are harmonic, from the vibrations of 8 atoms at and around the reacting bonds, with all the others held. Each is for r²SCAN+rVV10's own states, and needn't suit a method whose value is between others. None is given for a value whose free molecule isn't wholly among those atoms.", "warnings": "The optimiser's points go through the program's interface for dynamics, which can warn of a trajectory's energy whenever the search jumps to an unrelated structure. A real change of electronic state at a given structure shows against its single point, and is then listed as a doubt."}, "known_errors": ["This sort of step missed our check against measurements. Against 10 barriers from the gas to the dissociation of H₂, CH₄ and NH₃ on elemental metals, derived from experiments, r²SCAN+rVV10 was off by 0.34 eV on average (55% of their mean size), and too low in 9. Of 24 differences over 0.3 eV between those cases, r²SCAN+rVV10 had the right sign in 24, and was off by 0.26 eV (35%) on average. Most of the references are for a rigid face, where ours relaxes. That of H₂ on Ru is on the way in from the gas, where ours is a later saddle. No precursor was checked.", "In 97 random steps of this kind, searched with one potential, a second search with twice the tries found a path more than 0.1 eV lower, or one with no barrier, in 16, where barriers averaged 0.9 eV. Three slower ones hadn't ended, and neither search can find a mechanism that wasn't among its routes.", "On our structures, mostly of non-metals, VASP's single points repeated 133 of r²SCAN+rVV10's barriers to 0.008 eV on average (1% of their mean size), and 159 reaction energies to 0.012 eV (1%). A finer k-mesh moved such values by under 0.01 eV on average (under 1%), and by 0.17 eV at most.", "Energies are electronic ones, extrapolated to no smearing, with no zero-point, thermal or entropy terms and no spin–orbit coupling. They hold for this slab and coverage, and the slab's size wasn't varied for this case."], "doubts": ["Some of these results are doubtful; see the notes after them."], "reacting_bonds": {"site_and_mechanism": "over one Co atom", "bonds_to_break": ["Cu65–O82", "Cu65–O86"], "pairs_that_the_search_drew_together": ["Cu65–Co52", "O82–Co52"]}, "outcome": "One saddle was found on the path.", "values": [{"quantity": "barrier, for a later part of the step", "definition": "The energy of the saddle less that of the adsorbed complex. The path itself starts 0.14 eV above the latter, and no barrier between those two was calculated.", "eV": {"r²SCAN+rVV10": 0.15, "rev-vdW-DF2": -0.05, "RPBE": 0.05}, "agreement": "The slab's 2 methods with dispersion disagree on the sign, and span 0.20 eV, or 133% of r²SCAN+rVV10's value.", "zero_point_term_to_add_eV": {"r²SCAN+rVV10": -0.08}}, {"quantity": "saddle's energy from the gas, for a later part of the step", "definition": "The energy of the saddle less that of the reactants apart. It's negative where the saddle lies below the gas's level.", "eV": {"r²SCAN+rVV10": -2.3, "rev-vdW-DF2": -2.25, "RPBE": 0.72}, "agreement": "The slab's 2 methods with dispersion agree on the sign, and span 0.05 eV, or 2% of r²SCAN+rVV10's value. RPBE, without dispersion, has the opposite sign to r²SCAN+rVV10."}, {"quantity": "reverse barrier, for a part of the step", "definition": "The energy of the saddle less that of the path's end.", "eV": {"r²SCAN+rVV10": 0.63, "rev-vdW-DF2": 0.48, "RPBE": 0.5}, "agreement": "The slab's 2 methods with dispersion span 0.15 eV, or 24% of r²SCAN+rVV10's value.", "zero_point_term_to_add_eV": {"r²SCAN+rVV10": -0.02}}, {"quantity": "largest rise", "definition": "Each method's own largest rise from one state to a later one, between the reactants and the products, among the states that it calculated. In r²SCAN+rVV10 it's from the adsorbed complex to the saddle.", "eV": {"r²SCAN+rVV10": 0.15, "rev-vdW-DF2": 0.0, "RPBE": 0.74}, "agreement": "The slab's 2 methods with dispersion span 0.15 eV, or 100% of r²SCAN+rVV10's value.", "zero_point_term_to_add_eV": {"r²SCAN+rVV10": -0.08}}, {"quantity": "adsorption energy", "definition": "The energy of the adsorbed complex less that of the reactants apart. It's negative where the gas binds. The value includes a change in the gas, in which Cu65–O68 parted. Only places near the reacting sites were searched.", "eV": {"r²SCAN+rVV10": -2.45, "rev-vdW-DF2": -2.13, "RPBE": 0.66}, "agreement": "The slab's 2 methods with dispersion agree on the sign, and span 0.32 eV, or 13% of r²SCAN+rVV10's value. RPBE, without dispersion, has the opposite sign to r²SCAN+rVV10."}, {"quantity": "reaction energy", "definition": "The energy of the path's end less that of the reactants apart. It's negative where the step releases energy. The product is the minimum in which this path ends, and may not be the lowest.", "eV": {"r²SCAN+rVV10": -2.92, "rev-vdW-DF2": -2.73, "RPBE": 0.22}, "agreement": "The slab's 2 methods with dispersion agree on the sign, and span 0.19 eV, or 7% of r²SCAN+rVV10's value. RPBE, without dispersion, has the opposite sign to r²SCAN+rVV10."}, {"quantity": "reaction energy to the lowest product found", "definition": "The same equation's energy, to the lowest product of a separate search over sites and conformers, which a learned potential proposed and DFT relaxed. No path to that product was calculated. This case's series take this value. Its route or site, before it relaxed: with the molecule's Cu brought to a Co atom bonded to nine Co, and its O to a Co atom bonded to nine Co. In it Cu65 is bonded to O72, O68, Co53, Co58 and Co57; O82 is bonded to C81, Co49 and Co52; O86 is bonded to C84, Co51 and Co52.", "eV": {"r²SCAN+rVV10": -3.37, "rev-vdW-DF2": -2.86, "RPBE": 0.08}, "agreement": "The slab's 2 methods with dispersion agree on the sign, and span 0.51 eV, or 15% of r²SCAN+rVV10's value. RPBE, without dispersion, has the opposite sign to r²SCAN+rVV10."}], "notes": ["No rate is given, since the barrier or the vibrations that were calculated don't support one."], "states": {"about": "All of these are r²SCAN+rVV10's, unless a key names another method. An atom's number is its place in the cell, and a bonded neighbour is any atom within about 1.3 times the sum of the covalent radii, which at a saddle can be a mere contact. Energies count from the surface before the step, with any arriving gas far away. An imaginary wavenumber is from DFT's curvature along a direction that the optimiser's model gave, so its size is a lower limit. Stiff vibrations are the harmonic ones above 1300 cm⁻¹, of the atoms around the reacting bonds alone. Atoms' moments are Hirshfeld's. Where a molecule has no bound empty level, its LUMO is a state of its box. A d band's centre is taken from 10 eV below the Fermi level to 5 eV above. The dipole is the whole cell's, and is positive where its positive end is on top.", "in_order": [{"state": "the surface before the step", "is": "a minimum", "bonded_neighbours_Å": {"Co52": "9 Co at 2.39 to 2.46"}, "bader_charges_e": {"Co52": -0.02}, "moments_muB": {"cell": 114.57, "Co52": 1.8}, "work_function_eV": 5.11, "d_band_centres_from_the_fermi_level_eV": {"Co52": -1.72}, "cell's_moment_by_method_muB": {"r²SCAN+rVV10": 114.6, "rev-vdW-DF2": 106.6, "RPBE": 107.5}, "dipole_e_Å": 0.02}, {"state": "the arriving gas", "is": "a molecule of CuC₁₀H₁₄O₄", "lengths_Å": {"Cu65–O82": 1.91, "Cu65–O86": 1.91}, "stiff_vibrations_per_cm": [1430, 1560], "bonded_neighbours_Å": {"Cu65": "O72 1.91, O82 1.91, O86 1.91, O68 1.91", "O82": "C81 1.27, Cu65 1.91", "O86": "C84 1.27, Cu65 1.91"}, "bader_charges_e": {"Cu65": 1.21, "O82": -1.18, "O86": -1.18}, "moments_muB": {"molecule": 1.0, "Cu65": 0.62}, "homo_lumo_gap_eV": {"r²SCAN+rVV10": 1.88}}, {"state": "the adsorbed complex", "is": "a minimum off the path, the lowest that was found with the gas whole, which may lie at another site", "energy_eV": -2.45, "lengths_Å": {"Cu65–O82": 1.97, "Cu65–O86": 2.21, "Cu65–Co49": 2.36, "Cu65–Co52": 2.4}, "stiff_vibrations_per_cm": [1355, 1565], "bonded_neighbours_Å": {"Co49": "9 Co at 2.33 to 2.55, Cu65 2.36", "Co52": "9 Co at 2.34 to 2.55, Cu65 2.40", "Cu65": "O82 1.97, O72 1.99, O86 2.21, Co49 2.36, Co52 2.40, Co64 2.64, Co53 2.69", "O82": "C81 1.25, Cu65 1.97", "O86": "C84 1.30, Co53 2.01, Cu65 2.21"}, "bader_charges_e": {"Co49": -0.03, "Co52": -0.01, "Cu65": 0.58, "O82": -1.21, "O86": -1.23, "sum over the atoms from the gas": -1.12}, "moments_muB": {"cell": 115.43, "Co49": 1.81, "Co52": 1.81, "Cu65": 0.13, "O82": 0.01, "O86": 0.04}, "work_function_eV": 3.64, "dipole_e_Å": 0.7, "other_bonds_since_the_reactants": "Co49–Cu65, Co53–Cu65, Co53–O86, Co59–C67, Co59–C69, Co60–O68, Co63–C69, Co64–Cu65 and 1 more formed, and Cu65–O68 parted"}, {"state": "the path's start", "is": "a minimum", "energy_eV": -2.31, "lengths_Å": {"Cu65–O82": 2.09, "Cu65–O86": 2.38, "Cu65–Co52": 2.71, "O82–Co52": 1.98}, "bonded_neighbours_Å": {"Co52": "O82 1.98, 9 Co at 2.45 to 2.61, Cu65 2.71", "Cu65": "O72 1.90, O82 2.09, Co51 2.34, Co63 2.46, Co52 2.71", "O82": "C81 1.34, Co52 1.98, Cu65 2.09", "O86": "C84 1.35, Co58 2.08, Co63 2.09"}, "bader_charges_e": {"Co52": 0.3, "Cu65": 0.64, "O82": -1.16, "O86": -1.16, "sum over the atoms from the gas": -1.34}, "moments_muB": {"cell": 114.85, "Co52": 1.91, "Cu65": 0.1, "O82": 0.0, "O86": 0.02}, "work_function_eV": 3.61, "dipole_e_Å": 0.72, "other_bonds_since_the_reactants": "Co51–Cu65, Co56–O68, Co58–O86, Co59–C83, Co59–C84, Co63–Cu65, Co63–O86, Co64–C81 and 1 more formed, and Cu65–O68 parted"}, {"state": "the saddle", "is": "a saddle", "energy_eV": -2.3, "lengths_Å": {"Cu65–O82": 2.18, "Cu65–O86": 2.33, "Cu65–Co52": 3.02, "O82–Co52": 1.98}, "imaginary_wavenumber_per_cm": 33, "bonded_neighbours_Å": {"Co52": "O82 1.98, 9 Co at 2.47 to 2.56", "Cu65": "O72 1.89, O82 2.18, Co51 2.34, Co63 2.44, Co62 2.67", "O82": "C81 1.34, Co52 1.98, Cu65 2.18", "O86": "C84 1.35, Co58 2.06, Co63 2.10"}, "bader_charges_e": {"Co52": 0.28, "Cu65": 0.62, "O82": -1.16, "O86": -1.16, "sum over the atoms from the gas": -1.36}, "moments_muB": {"cell": 114.74, "Co52": 1.88, "Cu65": 0.08, "O82": 0.0, "O86": 0.02}, "work_function_eV": 3.6, "dipole_e_Å": 0.72, "other_bonds_since_the_reactants": "Co51–Cu65, Co56–O68, Co58–O86, Co59–C83, Co59–C84, Co62–Cu65, Co63–Cu65, Co63–O86 and 2 more formed, and Cu65–O68 parted"}, {"state": "the path's end", "is": "a minimum", "energy_eV": -2.92, "lengths_Å": {"Cu65–O82": 3.33, "Cu65–O86": 3.5, "Cu65–Co52": 4.08, "O82–Co52": 2.03}, "bonded_neighbours_Å": {"Co52": "O82 2.03, 9 Co at 2.39 to 2.54", "Cu65": "O72 1.86, Co51 2.34, Co50 2.42, Co62 2.46", "O82": "C81 1.35, Co52 2.03, Co63 2.03", "O86": "C84 1.34, Co58 2.02, Co63 2.05"}, "bader_charges_e": {"Co52": 0.21, "Cu65": 0.32, "O82": -1.15, "O86": -1.15, "sum over the atoms from the gas": -1.62}, "moments_muB": {"cell": 115.31, "Co52": 1.85, "Cu65": 0.1, "O82": 0.04, "O86": 0.03}, "work_function_eV": 3.53, "dipole_e_Å": 0.76, "other_bonds_since_the_reactants": "Co50–Cu65, Co51–Cu65, Co56–O68, Co58–O86, Co59–C83, Co59–C84, Co62–Cu65, Co63–O82 and 3 more formed, and Cu65–O68 parted"}]}, "structures": {"about": "Positions in Å of the reacting groups and the atoms that hold them, with the vacuum along +z. The slab is periodic in its plane, so two bonded atoms may be printed a cell apart. The minima and saddles are r²SCAN+rVV10's.", "the path's start": "Co50 0.01 2.85 11.97; Co51 -1.18 4.95 11.85; Co52 -2.54 7.04 12.27; Co56 -0.02 7.12 12.16; Co58 -4.94 2.87 12.13; Co59 -6.20 5.05 12.12; Co62 -2.39 2.84 11.99; Co63 -3.69 4.89 11.98; Co64 -5.02 7.16 12.11; Cu65 -2.22 4.95 13.95; C66 0.76 8.33 15.29; C67 0.08 7.00 15.20; O68 -0.28 6.60 14.05; C69 -0.12 6.25 16.36; C70 -0.80 5.02 16.49; C71 -0.74 4.31 17.82; O72 -1.48 4.41 15.61; H73 0.07 9.11 14.95; H74 1.10 8.57 16.30; H75 1.61 8.37 14.60; H76 0.30 6.65 17.27; H77 -0.20 4.88 18.58; H78 -0.26 3.34 17.68; H79 -1.76 4.11 18.17; C80 -4.76 8.39 14.92; C81 -4.49 7.14 14.10; O82 -3.20 6.79 14.11; C83 -5.60 6.19 13.99; C84 -5.56 4.74 14.05; C85 -6.48 4.04 15.02; O86 -4.42 4.08 13.75; H87 -4.60 8.15 15.98; H88 -4.05 9.18 14.65; H89 -5.77 8.76 14.79; H90 -6.52 6.60 14.40; H91 -7.46 4.52 15.06; H92 -6.03 4.08 16.02; H93 -6.60 3.00 14.74", "the saddle": "Co50 0.00 2.84 11.98; Co51 -1.18 4.95 11.87; Co52 -2.54 7.06 12.19; Co56 -0.01 7.12 12.15; Co58 -4.94 2.85 12.13; Co59 -6.19 5.04 12.12; Co62 -2.39 2.82 11.98; Co63 -3.67 4.88 12.00; Co64 -5.01 7.15 12.11; Cu65 -2.21 4.63 13.94; C66 0.53 8.32 15.27; C67 0.01 6.92 15.17; O68 -0.21 6.45 14.00; C69 -0.21 6.18 16.33; C70 -0.79 4.91 16.47; C71 -0.74 4.25 17.83; O72 -1.36 4.22 15.58; H73 -0.21 9.01 14.82; H74 0.73 8.63 16.30; H75 1.44 8.43 14.66; H76 0.12 6.65 17.25; H77 -0.27 4.88 18.59; H78 -0.19 3.31 17.75; H79 -1.76 3.99 18.14; C80 -4.55 8.29 14.93; C81 -4.39 7.05 14.09; O82 -3.13 6.61 14.03; C83 -5.56 6.16 13.99; C84 -5.57 4.71 14.05; C85 -6.51 4.04 15.02; O86 -4.45 4.02 13.75; H87 -4.36 8.03 15.98; H88 -3.82 9.04 14.63; H89 -5.55 8.72 14.84; H90 -6.45 6.61 14.42; H91 -7.48 4.55 15.06; H92 -6.06 4.06 16.02; H93 -6.67 3.00 14.73", "the path's end": "Co50 0.03 2.81 11.98; Co51 -1.16 4.96 11.88; Co52 -2.53 7.10 12.03; Co56 -0.02 7.11 12.15; Co58 -4.92 2.89 12.09; Co59 -6.21 5.04 12.10; Co62 -2.39 2.77 12.00; Co63 -3.48 4.84 12.40; Co64 -5.02 7.12 12.10; Cu65 -1.14 3.73 13.88; C66 -0.42 8.50 15.17; C67 -0.45 7.01 15.13; O68 -0.21 6.43 14.02; C69 -0.73 6.32 16.33; C70 -0.88 4.94 16.55; C71 -1.12 4.48 17.96; O72 -0.83 4.01 15.69; H73 -1.19 8.89 14.49; H74 -0.57 8.91 16.16; H75 0.54 8.87 14.76; H76 -0.84 6.95 17.20; H77 -1.12 5.29 18.69; H78 -0.36 3.75 18.23; H79 -2.08 3.96 18.00; C80 -4.37 8.08 14.96; C81 -4.42 6.89 14.04; O82 -3.24 6.32 13.76; C83 -5.65 6.10 14.00; C84 -5.73 4.64 14.05; C85 -6.76 4.02 14.95; O86 -4.64 3.90 13.80; H87 -4.08 7.73 15.96; H88 -3.62 8.79 14.62; H89 -5.33 8.58 15.02; H90 -6.51 6.60 14.44; H91 -7.69 4.58 14.95; H92 -6.36 3.98 15.97; H93 -6.96 2.99 14.64"}, "notes_on_the_results": {"doubts": ["At the path's start Cu65–O86 parted already. No saddle was located for that, and one may lie higher.", "One of the potential's lowest adsorbed complexes reacted as DFT relaxed it, by this step or another, so there may be a way with no barrier, or a deeper well before the saddle.", "In the saddle the molecule comes within 2.7 Å of its periodic image, so the values are those of a crowded layer.", "The path starts where Cu65–O68 parted already. No path up to there was converged, so a higher saddle may come first."]}, "run_times": ["search for the step's paths with the learned potential PET-MAD and D3(BJ) (93 atoms): 3,234 s on 16 vCPUs (Intel Xeon).", "first guesses at the step's saddles with the learned potential PET-MAD and D3(BJ) (93 atoms): 512 s on 16 vCPUs (AMD EPYC).", "searches for saddles and their ends with a learned potential, and not DFT, 3 runs (93 atoms): 42 to 571 s each on one shared H100.", "turning groups about their bonds, with no energies: 2 s on 4 vCPUs (Intel Xeon).", "relaxations with a learned potential, and not DFT, 2 runs (93 atoms): 45 to 81 s each on one shared H100.", "checks of the proposed structures with the learned potential PET-MAD and D3(BJ), 2 runs (93 atoms): 18 to 302 s each on 8 vCPUs (AMD EPYC).", "r²SCAN+rVV10 relaxation in our DFT code, with the learned potential PET-OMat choosing the steps (64 atoms): 397 s on 16 vCPUs (AMD EPYC).", "r²SCAN+rVV10 single point in our DFT code, with a search for lower electronic states, 12 runs (64 to 93 atoms): 331 to 1,331 s each on 16 vCPUs (AMD EPYC, Intel Xeon, Intel Xeon 6975P-C).", "r²SCAN+rVV10 relaxation of a molecule in our DFT code, with the learned potential PET-MAD choosing the steps, 2 runs (29 atoms): 71 to 670 s each on 16 vCPUs (AMD EPYC).", "r²SCAN+rVV10 single point of a molecule in our DFT code, with a search for lower electronic states (29 atoms): 47 s on 16 vCPUs (AMD EPYC).", "r²SCAN+rVV10 search for saddles and their ends in our DFT code, with the learned potential PET-MAD choosing the steps (93 atoms): 35,208 s on 16 vCPUs (AMD EPYC).", "r²SCAN+rVV10 relaxation in our DFT code, with the learned potential PET-MAD choosing the steps, 8 runs (93 atoms): 1,199 to 1,910 s each on 16 vCPUs (AMD EPYC, Intel Xeon).", "search for the lowest product with the learned potential PET-MAD and D3(BJ) (93 atoms): 539 s on 16 vCPUs (AMD EPYC).", "rev-vdW-DF2 single point in our DFT code, with a search for lower electronic states, 2 runs (64 to 93 atoms): 205 to 243 s each on 16 vCPUs (AMD EPYC).", "RPBE single point in our DFT code, with a search for lower electronic states, 2 runs (64 to 93 atoms): 204 to 243 s each on 16 vCPUs (AMD EPYC, Intel Xeon).", "rev-vdW-DF2 single point of a molecule in our DFT code, with a search for lower electronic states (29 atoms): 40 s on 16 vCPUs (AMD EPYC).", "RPBE single point of a molecule in our DFT code, with a search for lower electronic states (29 atoms): 27 s on 16 vCPUs (AMD EPYC).", "rev-vdW-DF2 single points on 4 structures in our DFT code, with a search for lower electronic states (93 atoms): 842 s on 16 vCPUs (AMD EPYC).", "RPBE single points on 4 structures in our DFT code, with a search for lower electronic states (93 atoms): 1,091 s on 16 vCPUs (Intel Xeon).", "r²SCAN+rVV10 force constants by finite differences in our DFT code, 6 runs (29 to 93 atoms): 516 to 4,246 s each on 16 vCPUs (AMD EPYC, Intel Xeon, Intel Xeon 6975P-C)."]}